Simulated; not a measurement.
{"material": "amorphous H₅₀B₂₀N₁₈C₁₂ at 1.810 g/cm³", "nominal_atomic_percent": {"B": 20.0, "C": 12.0, "H": 50.0, "N": 18.0}, "how_its_cells_were_made": "Learned potentials (NEPs) cooled 6 melts of about 156 atoms (starting temperature 3400 to 3800 K) at 8.1 to 130 K/ps, at the stated density. Of several coolings of each, the amorphous one of lowest energy was annealed by the learned potential PET-MAD. The amorphous ones were 5 from NEP89. VASP, in r²SCAN+rVV10 without spin, then relaxed each glass's atoms at 0 K. Springs hindered gas molecules from forming while it was hot. The density is an input. So fast a quench leaves far more dangling bonds than a real film has, and the composition may really crystallise or unmix.", "remarks": ["Some of these results are doubtful; see the notes after them."], "cells": 5, "density": {"method": "It's an input.", "g_per_cm3": 1.81}, "pressure": {"method": "The static pressure at that density, in r²SCAN+rVV10 by our DFT code.", "known_error": "It was within 1.5 GPa of VASP's in 19 films. It depends on the quench, and isn't a prediction of a deposited film's stress.", "caution": "Some of these results are doubtful; see the notes after them.", "gpa": 10.6, "notes_on_the_results": {"caution": ["At this density the quenched network is strongly compressed, so the values below aren't those of a film that is free of stress."]}}, "thermal_conductivity": {"method": "Calculated by the harmonic theory of Allen and Feldman, in r²SCAN+rVV10 without spin, by our plane-wave PAW DFT code. That relaxed each cell's atoms again at its volume, to 0.003 eV/Å, and found its force constants by perturbation theory, at 500 eV and the k-point (¼, ¼, ¼). They were interpolated to 4×4×4 wavevectors, with the long-ranged forces of the Born charges. A mode's diffusivity sums its couplings to the others by the heat flux, and we gave that sum's delta function a Gaussian's standard deviation of 2.2 to 2.3 meV, which is four spacings of the lower half of the modes. The modes have Bose–Einstein statistics, and the structure is frozen at every temperature. Anharmonicity, the long free paths of sound waves, any electrons' heat and a film's interfaces are left out.", "known_error": "It failed its check, and can read far too low. For 17 films of silicon nitride, silicon and carbon at room temperature, it gave a median 0.7 of the measured value, and 0.4 to 1.0 for eight in ten. It told them apart no better than one constant does. Hydrogenated silicon came out at a third of the measured value, and a bulk diamond-like carbon at under a tenth. Three carbon films read 0.8 to 1.5 at room temperature, and 0.4 to 0.9 at 100 K.", "numerical_tests": "In tests on ten networks' cells, more k-points moved the value at 300 K by 1% or less, and the Born charges' forces by up to 3%. Twice the atoms raised silicon's by 11%. VASP's force constants, with our own sum, agreed within about 1% in one cell.", "at_300_k_w_per_m_k": 1.0, "its_standard_error_over_the_cells": 0.03, "by_cell_at_300_k_w_per_m_k": {"1": 0.971, "2": 1.01, "3": 1.08, "4": 1.03, "5": 0.923}, "thermal_diffusivity_at_300_k_mm2_per_s": 0.459, "by_temperature_w_per_m_k": {"100 K": 0.405, "150 K": 0.611, "200 K": 0.772, "250 K": 0.9, "300 K": 1.0, "400 K": 1.16, "500 K": 1.26, "600 K": 1.34}}, "minimum_thermal_conductivity": {"method": "Cahill and Pohl's formula, for comparison, with the speeds of sound from Voigt's averages of VASP's r²SCAN+rVV10 elastic constants. For those a learned potential proposed how the ions follow a strain.", "known_error": "For 17 films, the value at 300 K was a median 0.75 of the measured one, and 0.55 to 1.5 for eight in ten. It told them apart no better than one constant does.", "longitudinal_and_transverse_speeds_km_per_s": [9.27, 4.84], "at_300_k_w_per_m_k": 1.9, "at_high_temperature_w_per_m_k": 3.2}, "thermodynamics": {"method": "Our harmonic sums over the same r²SCAN+rVV10 modes of our DFT code, at constant volume.", "known_error": "They weren't checked against measurements. They leave out anharmonicity, expansion, the glass transition and the configurational entropy.", "heat_capacity_j_per_g_k": {"100 K": 0.302, "150 K": 0.534, "200 K": 0.763, "250 K": 0.988, "300 K": 1.21, "400 K": 1.61, "500 K": 1.94, "600 K": 2.21}, "vibrational_entropy_at_300_k_j_per_k_and_mole_of_atoms": 6.0, "zero_point_energy_mev_per_atom": 229.0}, "vibrations": {"method": "Our sums over the same harmonic r²SCAN+rVV10 modes and Allen–Feldman diffusivities of our DFT code, with the cells pooled. A participation ratio is 1 where all atoms share a mode's energy equally.", "known_error": "They weren't checked against measurements. In four cells of various glasses, VASP's wavenumbers agreed within about 5 cm⁻¹ (root mean square). So small a cell describes the lowest band poorly, and overstates a localised mode's participation ratio.", "columns": ["per cent of the modes", "their mean diffusivity in mm²/s", "per cent of the conductivity at 300 K", "their mean participation ratio at Γ", "per cent of the infrared intensity at Γ, by the Born charges of every cell"], "by_wavenumber_per_cm": {"0 to 200": [5.8, 0.895, 34.1, 0.27, 0.4], "200 to 400": [11.9, 0.523, 35.9, 0.33, 1.2], "400 to 600": [10.6, 0.39, 18.0, 0.34, 2.7], "600 to 800": [8.8, 0.244, 6.4, 0.23, 5.4], "800 to 1000": [10.7, 0.166, 3.1, 0.25, 8.5], "1000 to 1200": [12.9, 0.132, 1.7, 0.2, 19.2], "1200 to 1400": [11.9, 0.114, 0.7, 0.18, 25.9], "1400 to 1600": [10.1, 0.069, 0.2, 0.11, 16.7], "1600 to 1800": [0.6, 0.016, 0.0, 0.02, 1.7], "1800 to 2000": [0.1, 0.019, 0.0, 0.01, 1.2], "2000 to 2200": [0.1, 0.011, 0.0, 0.01, 1.0], "2200 to 2400": [0.4, 0.003, 0.0, 0.01, 1.7], "2400 to 2600": [1.1, 0.004, 0.0, 0.01, 3.1], "2600 to 2800": [0.7, 0.001, 0.0, 0.01, 1.1], "2800 to 3000": [0.4, 0.0, 0.0, 0.01, 0.4], "3000 to 3200": [7.8, 0.004, 0.0, 0.02, 2.8], "3200 to 3400": [3.0, 0.003, 0.0, 0.01, 3.1], "3400 to 3600": [2.3, 0.001, 0.0, 0.01, 2.9], "3600 to 3800": [0.8, 0.001, 0.0, 0.01, 0.9]}}, "dielectric_response": {"method": "Perturbation theory in r²SCAN+rVV10 by our DFT code, on a shifted 2×2×2 mesh, with the ions' part from the harmonic modes at Γ. One soft mode can dominate that part in a cell, so these are medians over every cell.", "known_error": "These weren't checked against measurements, and defect levels in a quenched cell's gap can inflate them. In 16 cells the electronic constant was a median 7% above that of a method in VASP, and the static one 11%.", "electronic_dielectric_constant": 3.6, "static_dielectric_constant": 4.95, "mean_born_charges_e": {"B": 1.65, "C": -0.38, "H": 0.04, "N": -1.7}}, "notes_on_the_results": {"remarks": ["1 of the 6 melts ended with crystallites or stacked layers, and is left out.", "The cells together hold free molecules, which a real film might lose: 6 C2H6, 3 CH4."]}, "run_times": ["r²SCAN+rVV10 relaxation, perturbation theory with a field and Allen–Feldman sums in our DFT code, 5 runs (154 to 157 atoms): 707 to 765 s each on 16 vCPUs (AMD EPYC)."]}